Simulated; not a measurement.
{"formula": "Co3O4", "space_group": "Fd-3m", "property": "a calculation that gave no result", "of": "the optical frequencies, with the atoms that move in each", "method": {"name": "lattice dynamics at Γ, starting from the crystal as relaxed in revTPSS", "program": "VASP 6.6.1", "in_general": "The harmonic frequencies at the zone centre of the primitive cell are calculated in the ground state's own method and magnetic order, for a metal or an insulator. They leave out the longitudinal shift, anharmonicity and the rest of the zone, so they can't show that a crystal is stable. Against 15 or more crystals' measurements, r²SCAN's and HSE06's highest frequency was typically 2 or 3% off, more if soft. Our DFT code gives the force constants, or VASP the forces on displaced atoms, from which our own scripts take them. The scripts impose the crystal's symmetry and the acoustic sum rule, and find the modes."}, "notes": ["Its times may leave out other runs that it had begun."], "structure": {"origin_choice": 2, "cell": {"a": 8.06}, "sites": [["Co", "8a", 0.125, 0.125, 0.125], ["Co", "16d", 0.5, 0.5, 0.5], ["O", "32e", 0.2631, 0.2631, 0.2631]], "relaxed_in": "revTPSS", "starting_structure": "a measured one from the Crystallography Open Database"}, "notes_on_the_results": {"notes": ["It was stopped before it finished."]}, "run_times": {"this_calculation": ["VASP, revTPSS forces in one displaced cell for Γ phonons, unfinished (28 atoms, 108 k-points, spin-polarised): 4.0 h on 16 vCPUs (AMD EPYC)."]}}